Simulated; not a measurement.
{"formula": "La2NiAu2", "space_group": "C2/m", "property": "Bader charges", "method": {"name": "r²SCAN, with Bader's analysis of the density", "program": "our DFT code", "known_error": "In our tests on over 100 crystals, our DFT code's and VASP's mean charges of an element differed by 0.01 e in the median, and by about 0.3 e at most, in perchlorates, where our DFT code's match a calculation with all the electrons."}, "notes": ["Sites are numbered by element in the order of the structure's list, and are given only where an element's atoms differ by 0.05 e or more.", "A Bader charge is not an oxidation state: in a salt it's usually smaller, and in an alloy it also counts how the atoms share the space.", "Our own script averages the atoms' charges, and gives any maximum of the density on a bond between two like atoms of a non-metal or metalloid to those atoms.", "Electrons between the atoms, as in an electride, count as an atom's unless the density has a maximum there.", "The values leave out spin–orbit coupling."], "structure": {"cell": {"a": 11.276, "b": 4.038, "c": 11.847, "beta": 116.16}, "sites": [["La", "4i", 0.0543, 0, 0.3571], ["La", "4i", 0.192, 0, 0.1155], ["Ni", "4i", 0.2861, 0, 0.6958], ["Au", "4i", 0.3633, 0, 0.4143], ["Au", "4i", 0.4718, 0, 0.1175]], "relaxed_in": "r²SCAN", "starting_structure": "a calculated one from the Alexandria database"}, "values": {"mean_charges_e": {"La": 1.5, "Ni": -0.54, "Au": -1.24}, "charges_of_unlike_sites_e": {"La1": 1.55, "La2": 1.45, "Au1": -1.09, "Au2": -1.38}, "mean_basin_volumes_Å3": {"La": 22.8, "Ni": 17.8, "Au": 28.9}}, "ground_state": {"method": "r²SCAN", "program": "our DFT code", "energy_above_hull_meV_per_atom": 30, "magnetic_order": "none"}, "run_times": {"this_property": ["Our DFT code, r²SCAN single point with Bader charges (10 atoms, 384 k-points): 26 s on 16 vCPUs (AMD EPYC)."]}}